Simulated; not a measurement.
{"formula": "Ag2AuZn5", "space_group": "I4/mmm", "property": "plasma frequency and Fermi velocity", "method": {"name": "r²SCAN", "program": "The DFT code and BoltzTraP2 26.3.1", "known_error": "In our tests on 28 metals, its plasma frequencies missed the measured ones by 13% in the median and were mostly too high, most of all in the magnets Fe and FeSn, at 1.7 and 2.6 times the measured."}, "notes": ["BoltzTraP2 interpolated the bands from 2669 irreducible k-points. The sums over the Fermi surface are at 300 K, without spin–orbit coupling. The plasma frequency is Drude's, unscreened. All electrons are taken to have one mean free path λ, which isn't calculated. Correlations that make electrons heavier are left out."], "structure": {"cell": {"a": 4.088, "c": 14.54}, "sites": [["Ag", "4e", 0, 0, 0.2519], ["Au", "2a", 0, 0, 0], ["Zn", "2b", 0, 0, 0.5], ["Zn", "8g", 0, 0.5, 0.1215]], "relaxed_in": "r²SCAN", "starting_structure": "a calculated one from the Alexandria database"}, "values": {"plasma_frequency_eV": 8.73, "rms_fermi_velocity_1e5_m_per_s": 14.3, "resistivity_times_mean_free_path_1e-16_ohm_m2": 9.49, "lowest_plasma_frequency_eV": 8.53, "highest_plasma_frequency_eV": 8.83, "resistivity_times_mean_free_path_along_best_axis_1e-16_ohm_m2": 9.25, "resistivity_times_mean_free_path_along_worst_axis_1e-16_ohm_m2": 10.0}, "ground_state": {"method": "r²SCAN", "program": "dft", "energy_above_hull_meV_per_atom": 28, "magnetic_order": "none"}, "notes_on_the_results": {"notes": ["The plasma frequency is 8.83 eV in the ab plane and 8.53 along c, with a root mean square of 8.73. On their own k-mesh, these sums have 0.22 states per eV and atom at the Fermi level.", "The resistivity times λ is 9.25 × 10⁻¹⁶ Ω m² in the ab plane and 10.0 along c, with a harmonic mean of 9.49."]}, "run_times": {"this_property": ["r²SCAN single point with band energies, 2 runs (8 atoms, 400 k-points): 12 s (bands at 161 k-points) and 13 s (bands at 65 k-points) on 4 vCPUs (AMD EPYC).", "r²SCAN single point with band energies, 8 runs (8 atoms, 400 k-points): from 13 s (bands at 320 k-points) to 21 s (bands at 1,334 k-points) on 16 vCPUs (AMD EPYC), summing to 2.1 min.", "BoltzTraP2, band interpolation and Boltzmann transport, 5 runs (8 atoms, 5 bands): from 10 s (161 irreducible k-points) to 52 s (2,669 irreducible k-points) on 4 vCPUs (Intel Xeon), summing to 1.7 min.", "Together these used 43 vCPU-minutes."]}}